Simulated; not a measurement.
{"material": "amorphous Y₀.₆Hf₀.₄O₁.₇ on monolayer MoS₂", "family": "amorphous insulators on monolayer channels", "design": {"channel": "MoS2", "host": "Y", "guest": "Hf", "share": 0.4, "nitrogen": 0}, "what": "one periodic stack of amorphous Y₀.₆Hf₀.₄O₁.₇ and monolayer MoS₂, with two interfaces", "formula": "Hf16Mo12Y24H8O72S24", "method": "A stack is periodic, with one perfect trigonal prismatic sheet of 12 formula units between the two faces of a film of the insulator. The film was melted and quenched alone by the learned potential PET-MAD, with every mass set to 25 u, and four hydrogens on each face, which extra anions balance (two H₂O in an oxide). Restraints kept it within 21 Å, the anions apart, and each hydrogen on an anion near its face. That potential, with D3's dispersion, laid the sheet on the film and set the stack's height. Then r²SCAN+rVV10 relaxed its atoms for up to about eight steps at Γ, and r²SCAN at one other k-point lined up the sheet and the film's middle by the potentials at their atoms. The insulator's edges are medians over 6 cells of the glass alone, which PET-MAD quenched and r²SCAN relaxed. They are from PBE0 with 1/ε∞ of exact exchange, in one snapshot of PET-MAD's zero-point and 300 K vibrations. The sheet is cut from the 2H crystal, as r²SCAN+rVV10 relaxes that. Its edges are the free sheet's in HSE06, each moved as spin–orbit coupling moves r²SCAN's. The code is our DFT code, but for the crystal, the spin–orbit shifts and the glass's ε∞, which are VASP's.", "check_against_measurements": {"summary": "This method failed its check, against 20 barriers for holes by photoemission on MoS₂ and WS₂ of one or more layers. A change of insulator was 1.31 eV off (root mean square), where 0.5 was allowed and predicting no change gives 1.28. The values were 1.0 eV off, and the worst, one each of TiO₂ and ZnO, 2.5 eV. Three changes of channel on silica were 0.95 eV off, against 0.57. Six conduction edges by internal photoemission were from 0.4 eV too low to 1.4 eV too high. These figures are from before hydrogen was tethered to the anions in the melt. The channel's gap, which the barrier for electrons subtracts, is unchecked, as are the density, the permittivity and the bonds.", "properties": {}}, "caveats": ["The barriers rest on the dipoles of the film's faces, which the potential and the assumed amount of hydrogen set, and the standard errors leave that out. The potential feels no long-range field, and nothing keeps a film unpolarised. So a stack's barriers are for the film's middle, between faces whose own can differ by 2 eV. An insulator that is grown on a sheet may meet it quite differently, and its screening of the sheet's gap isn't included.", "A stack has a gap if r²SCAN gives it over 0.3 eV at its one k-point. The others are averaged in, and the mean is unsound if they are the majority.", "By our own rule, a cell is partly crystallised if its cations' strongest Bragg peak is over half a perfect crystal's. Glassy ones have 0.15 to 0.4 of it, and some lie between.", "The hybrid's gaps of these glasses can miss those of real films by about 2 eV either way. Silica's is 9.9 eV against a measured 8.9 (Afanas'ev and Stesmans, 2000).", "The quick quench leaves defects in some films, such as molecules of water, or silicon with under four anions."], "this_stack": {"electron_barrier_ev": 2.909, "hole_barrier_ev": 0.998, "r2scan_gap_at_one_k_point_ev": 1.671}, "mean_of_all_stacks": {"electron_barrier_ev": 3.19, "hole_barrier_ev": 0.718, "percent_with_a_gap": 100.0}, "partly_crystallised": false, "strongest_bragg_peak_of_the_cations": 0.35, "closest_pair_across_without_hydrogen": {"atoms": "S–O", "angstrom": 2.79}, "hydrogens_on_no_anion": 0, "oxygens_with_two_or_more_hydrogens": 0, "quench_ps": 14.1, "structure_from_learned_potential": {"lattice_angstrom": [[11.0, 0.0, 0.0], [-5.5, 9.526, 0.0], [0.0, 0.0, 23.095]], "sites_fractional": [["Mo", 0.1857, 0.6579, 0.0633], ["S", 0.8516, 0.3219, 0.9951], ["S", 0.8521, 0.3241, 0.1301], ["Mo", 0.3525, 0.9902, 0.0652], ["S", 0.0189, 0.6586, 0.9962], ["S", 0.0155, 0.6535, 0.1295], ["Mo", 0.1847, 0.1571, 0.0656], ["S", 0.8514, 0.8232, 0.9975], ["S", 0.8516, 0.8237, 0.1325], ["Mo", 0.3527, 0.4904, 0.0649], ["S", 0.0183, 0.1551, 0.9975], ["S", 0.017, 0.1582, 0.1322], ["Mo", 0.5183, 0.823, 0.0647], ["S", 0.1871, 0.4908, 0.9962], ["S", 0.1827, 0.4906, 0.1302], ["Mo", 0.5205, 0.3223, 0.0651], ["S", 0.1855, 0.9912, 0.998], ["S", 0.1846, 0.9905, 0.1324], ["Mo", 0.6863, 0.6564, 0.0653], ["S", 0.3545, 0.3228, 0.9993], ["S", 0.3536, 0.3246, 0.1321], ["Mo", 0.8516, 0.9897, 0.0648], ["S", 0.5207, 0.6557, 0.9989], ["S", 0.519, 0.6571, 0.1326], ["Mo", 0.6866, 0.1564, 0.0634], ["S", 0.3527, 0.8262, 0.9974], ["S", 0.3509, 0.8227, 0.1318], ["Mo", 0.8509, 0.4877, 0.0622], ["S", 0.5181, 0.1555, 0.9971], ["S", 0.522, 0.156, 0.1315], ["Mo", 0.0173, 0.8236, 0.0646], ["S", 0.6836, 0.4904, 0.9964], ["S", 0.6881, 0.489, 0.1313], ["Mo", 0.0171, 0.3227, 0.0631], ["S", 0.685, 0.9878, 0.9969], ["S", 0.6857, 0.9907, 0.1318], ["O", 0.0177, 0.5184, 0.2936], ["Hf", 0.5298, 0.8127, 0.8346], ["O", 0.3949, 0.2284, 0.5988], ["O", 0.0043, 0.1919, 0.7898], ["Hf", 0.5902, 0.3268, 0.5596], ["O", 0.6445, 0.712, 0.8703], ["O", 0.9406, 0.7204, 0.6986], ["O", 0.3798, 0.2732, 0.3795], ["Y", 0.5671, 0.4888, 0.8387], ["Hf", 0.2173, 0.571, 0.3027], ["Y", 0.7258, 0.7054, 0.6978], ["Y", 0.2299, 0.2185, 0.7922], ["O", 0.5754, 0.0831, 0.4211], ["Hf", 0.1088, 0.2759, 0.6411], ["O", 0.609, 0.3194, 0.866], ["O", 0.6276, 0.1694, 0.5823], ["O", 0.087, 0.1546, 0.4621], ["Y", 0.7986, 0.1582, 0.4109], ["O", 0.3245, 0.4155, 0.4642], ["O", 0.8415, 0.9097, 0.3919], ["Y", 0.7329, 0.7002, 0.3377], ["O", 0.0871, 0.5916, 0.737], ["Y", 0.1338, 0.6723, 0.6481], ["Y", 0.9133, 0.0419, 0.3029], ["O", 0.7232, 0.738, 0.6049], ["O", 0.0722, 0.0934, 0.5997], ["O", 0.6108, 0.9145, 0.6012], ["O", 0.3728, 0.4851, 0.8067], ["O", 0.698, 0.6423, 0.4495], ["O", 0.4917, 0.5299, 0.6805], ["Y", 0.4943, 0.9071, 0.3359], ["Y", 0.0907, 0.9464, 0.6626], ["O", 0.9171, 0.3713, 0.4484], ["Y", 0.5197, 0.1589, 0.7935], ["Y", 0.2354, 0.8381, 0.7936], ["O", 0.0699, 0.4557, 0.842], ["Hf", 0.9125, 0.6004, 0.7676], ["Hf", 0.5107, 0.4436, 0.4421], ["O", 0.7184, 0.0342, 0.32], ["O", 0.4006, 0.1928, 0.2451], ["O", 0.8682, 0.8785, 0.5085], ["O", 0.6804, 0.556, 0.2613], ["Hf", 0.1845, 0.8169, 0.5178], ["O", 0.6522, 0.4132, 0.6429], ["O", 0.8794, 0.6358, 0.3498], ["Y", 0.4654, 0.4018, 0.2852], ["O", 0.54, 0.5241, 0.3623], ["O", 0.7391, 0.0142, 0.4883], ["O", 0.4674, 0.9532, 0.8274], ["O", 0.3353, 0.8851, 0.5796], ["O", 0.008, 0.7497, 0.4621], ["O", 0.51, 0.168, 0.6974], ["O", 0.7241, 0.5856, 0.7761], ["O", 0.7462, 0.9834, 0.8297], ["O", 0.1907, 0.4194, 0.7126], ["O", 0.2829, 0.0575, 0.8058], ["Hf", 0.8281, 0.0519, 0.7456], ["O", 0.461, 0.3231, 0.7701], ["O", 0.2119, 0.6731, 0.3765], ["O", 0.8296, 0.3775, 0.7566], ["O", 0.2451, 0.8822, 0.6981], ["O", 0.1326, 0.0327, 0.3719], ["O", 0.0259, 0.7296, 0.8261], ["O", 0.3582, 0.6987, 0.6595], ["O", 0.5027, 0.7367, 0.5068], ["O", 0.5828, 0.767, 0.7529], ["O", 0.4825, 0.2623, 0.482], ["O", 0.163, 0.1988, 0.2861], ["O", 0.7964, 0.4521, 0.5312], ["Y", 0.9942, 0.5747, 0.4005], ["O", 0.2508, 0.4623, 0.365], ["O", 0.535, 0.7673, 0.393], ["Y", 0.3234, 0.6292, 0.4423], ["Y", 0.4872, 0.6285, 0.589], ["Y", 0.472, 0.9537, 0.658], ["O", 0.3273, 0.686, 0.7967], ["Hf", 0.0195, 0.3847, 0.7616], ["Hf", 0.9599, 0.4143, 0.5366], ["Y", 0.8192, 0.6659, 0.5392], ["O", 0.047, 0.783, 0.588], ["O", 0.5627, 0.4984, 0.5377], ["Hf", 0.6801, 0.8164, 0.4547], ["Hf", 0.4523, 0.3122, 0.6799], ["O", 0.1493, 0.8039, 0.2424], ["Y", 0.8308, 0.9988, 0.5758], ["O", 0.6645, 0.0664, 0.7203], ["O", 0.2426, 0.323, 0.8844], ["O", 0.9579, 0.2435, 0.5709], ["O", 0.9651, 0.4647, 0.6228], ["O", 0.2073, 0.0084, 0.4919], ["Y", 0.1995, 0.0047, 0.2827], ["Y", 0.2514, 0.2292, 0.5314], ["O", 0.9261, 0.2277, 0.6903], ["Hf", 0.0196, 0.9461, 0.4438], ["Y", 0.5305, 0.9731, 0.5193], ["Hf", 0.2618, 0.5214, 0.8661], ["Hf", 0.3803, 0.6003, 0.7277], ["Hf", 0.1834, 0.2615, 0.3872], ["O", 0.3411, 0.8592, 0.4622], ["O", 0.2623, 0.4047, 0.5908], ["Y", 0.9228, 0.6413, 0.2581], ["O", 0.9319, 0.8604, 0.2757], ["O", 0.3651, 0.7483, 0.2719], ["O", 0.1364, 0.5984, 0.514], ["O", 0.222, 0.1931, 0.6945], ["Y", 0.7539, 0.2803, 0.6665], ["Y", 0.375, 0.0789, 0.4157], ["O", 0.9899, 0.2125, 0.3621], ["O", 0.3606, 0.997, 0.3309], ["O", 0.8845, 0.9413, 0.6969], ["O", 0.4057, 0.6968, 0.9004], ["O", 0.3128, 0.4708, 0.2507], ["H", 0.348, 0.5269, 0.2161], ["H", 0.2302, 0.7894, 0.2465], ["H", 0.468, 0.1632, 0.2425], ["H", 0.1841, 0.2759, 0.2598], ["H", 0.6433, 0.3052, 0.9022], ["H", 0.8071, 0.0361, 0.8612], ["H", 0.7416, 0.7628, 0.8588], ["H", 0.1886, 0.2649, 0.9164]]}, "structure_after_r2scan": {"lattice_angstrom": [[11.0, 0.0, 0.0], [-5.5, 9.526, 0.0], [0.0, 0.0, 23.095]], "sites_fractional": [["Mo", 0.2096, 0.6677, 0.0613], ["S", 0.8748, 0.3309, 0.9936], ["S", 0.8766, 0.3339, 0.1297], ["Mo", 0.3754, 0.9998, 0.0638], ["S", 0.0432, 0.6681, 0.9934], ["S", 0.041, 0.6645, 0.1283], ["Mo", 0.2107, 0.1676, 0.0631], ["S", 0.8749, 0.8323, 0.9949], ["S", 0.8768, 0.8327, 0.1308], ["Mo", 0.3773, 0.5008, 0.0625], ["S", 0.042, 0.1643, 0.9957], ["S", 0.0423, 0.1672, 0.1305], ["Mo", 0.5417, 0.8327, 0.0632], ["S", 0.209, 0.4987, 0.994], ["S", 0.2078, 0.5007, 0.1286], ["Mo", 0.5444, 0.3337, 0.0638], ["S", 0.2104, 0.0012, 0.9951], ["S", 0.2076, 0.0001, 0.1307], ["Mo", 0.7099, 0.6666, 0.0635], ["S", 0.3806, 0.3342, 0.9963], ["S", 0.3775, 0.3354, 0.1308], ["Mo", 0.8754, 0.9983, 0.063], ["S", 0.5446, 0.6675, 0.9962], ["S", 0.5426, 0.6664, 0.1313], ["Mo", 0.71, 0.1661, 0.0626], ["S", 0.3774, 0.8363, 0.9953], ["S", 0.3741, 0.8318, 0.1308], ["Mo", 0.8764, 0.4989, 0.0605], ["S", 0.5421, 0.1659, 0.996], ["S", 0.5445, 0.1663, 0.1309], ["Mo", 0.0426, 0.8336, 0.0621], ["S", 0.7079, 0.5001, 0.9945], ["S", 0.7135, 0.5005, 0.1302], ["Mo", 0.0415, 0.3326, 0.0619], ["S", 0.7086, 0.9982, 0.9951], ["S", 0.7095, 0.9996, 0.1308], ["O", 0.0308, 0.513, 0.2626], ["Hf", 0.5191, 0.801, 0.8333], ["O", 0.4026, 0.2308, 0.5946], ["O", 0.9955, 0.1792, 0.7911], ["Hf", 0.5996, 0.3474, 0.5563], ["O", 0.6355, 0.6979, 0.8666], ["O", 0.9266, 0.7058, 0.6959], ["O", 0.375, 0.2815, 0.3799], ["Y", 0.5575, 0.4724, 0.8361], ["Hf", 0.2059, 0.5697, 0.3033], ["Y", 0.7133, 0.6969, 0.6964], ["Y", 0.2245, 0.207, 0.7912], ["O", 0.5655, 0.084, 0.4228], ["Hf", 0.1007, 0.2644, 0.6428], ["O", 0.6074, 0.3078, 0.863], ["O", 0.6938, 0.2298, 0.5623], ["O", 0.088, 0.1675, 0.4631], ["Y", 0.7894, 0.1569, 0.4117], ["O", 0.3296, 0.4359, 0.4696], ["O", 0.8328, 0.9112, 0.3937], ["Y", 0.75, 0.6949, 0.3433], ["O", 0.0732, 0.5779, 0.7377], ["Y", 0.1108, 0.6577, 0.6482], ["Y", 0.903, 0.0364, 0.3065], ["O", 0.7038, 0.7494, 0.606], ["O", 0.0644, 0.0843, 0.6014], ["O", 0.6276, 0.9851, 0.6106], ["O", 0.3641, 0.4695, 0.8038], ["O", 0.694, 0.6505, 0.4489], ["O", 0.4805, 0.5172, 0.6793], ["Y", 0.4896, 0.9136, 0.3376], ["Y", 0.0815, 0.9386, 0.6659], ["O", 0.908, 0.3582, 0.4537], ["Y", 0.5191, 0.1439, 0.7902], ["Y", 0.218, 0.8222, 0.7963], ["O", 0.0614, 0.4415, 0.8424], ["Hf", 0.8951, 0.5843, 0.7645], ["Hf", 0.5051, 0.4529, 0.4411], ["O", 0.7113, 0.0362, 0.3215], ["O", 0.3937, 0.197, 0.2444], ["O", 0.8597, 0.8881, 0.5093], ["O", 0.6839, 0.5542, 0.2624], ["Hf", 0.1806, 0.8239, 0.5219], ["O", 0.649, 0.4067, 0.6427], ["O", 0.8758, 0.601, 0.3497], ["Y", 0.4675, 0.4105, 0.2861], ["O", 0.54, 0.5363, 0.3616], ["O", 0.7304, 0.0172, 0.4896], ["O", 0.4512, 0.9369, 0.8286], ["O", 0.3358, 0.8945, 0.5824], ["O", 0.0013, 0.7665, 0.467], ["O", 0.4995, 0.1499, 0.6912], ["O", 0.7098, 0.5748, 0.7735], ["O", 0.7343, 0.9721, 0.8333], ["O", 0.1762, 0.4065, 0.7135], ["O", 0.2726, 0.0436, 0.8032], ["Hf", 0.818, 0.0412, 0.7489], ["O", 0.4569, 0.3074, 0.768], ["O", 0.166, 0.6431, 0.3797], ["O", 0.8148, 0.3625, 0.7556], ["O", 0.2283, 0.8638, 0.701], ["O", 0.1242, 0.0363, 0.3736], ["O", 0.0041, 0.7128, 0.8247], ["O", 0.3448, 0.683, 0.6572], ["O", 0.4996, 0.7511, 0.5138], ["O", 0.5679, 0.7586, 0.7498], ["O", 0.4797, 0.2732, 0.4813], ["O", 0.152, 0.1986, 0.2866], ["O", 0.8012, 0.485, 0.5203], ["Y", 0.9688, 0.5723, 0.4238], ["O", 0.2484, 0.4641, 0.3658], ["O", 0.5151, 0.772, 0.3987], ["Y", 0.3088, 0.6346, 0.4443], ["Y", 0.465, 0.6065, 0.5863], ["Y", 0.451, 0.9255, 0.667], ["O", 0.3154, 0.6697, 0.7964], ["Hf", 0.0037, 0.3711, 0.7621], ["Hf", 0.9213, 0.3914, 0.5415], ["Y", 0.8177, 0.6845, 0.5419], ["O", 0.0408, 0.7881, 0.591], ["O", 0.5675, 0.5114, 0.5379], ["Hf", 0.6674, 0.8199, 0.4563], ["Hf", 0.4482, 0.3014, 0.6776], ["O", 0.1462, 0.812, 0.2407], ["Y", 0.8247, 0.0038, 0.5786], ["O", 0.6492, 0.0585, 0.7332], ["O", 0.2409, 0.313, 0.8839], ["O", 0.9579, 0.241, 0.5754], ["O", 0.9386, 0.4517, 0.626], ["O", 0.2046, 0.0164, 0.4939], ["Y", 0.1934, 0.0073, 0.2848], ["Y", 0.251, 0.2319, 0.5317], ["O", 0.9118, 0.2097, 0.6914], ["Hf", 0.0154, 0.9594, 0.4473], ["Y", 0.5283, 0.9872, 0.5216], ["Hf", 0.2549, 0.5088, 0.8639], ["Hf", 0.3678, 0.5848, 0.7262], ["Hf", 0.1756, 0.2655, 0.3856], ["O", 0.3304, 0.8591, 0.464], ["O", 0.2574, 0.3945, 0.5939], ["Y", 0.9247, 0.632, 0.2577], ["O", 0.9289, 0.855, 0.2821], ["O", 0.354, 0.7502, 0.2768], ["O", 0.1099, 0.5991, 0.518], ["O", 0.2199, 0.1862, 0.6939], ["Y", 0.7361, 0.2503, 0.6628], ["Y", 0.3685, 0.0849, 0.4173], ["O", 0.981, 0.2129, 0.3627], ["O", 0.3534, 0.0009, 0.3329], ["O", 0.8755, 0.9298, 0.7015], ["O", 0.3991, 0.6826, 0.9002], ["O", 0.3159, 0.4785, 0.2521], ["H", 0.3531, 0.542, 0.2196], ["H", 0.2237, 0.7923, 0.2451], ["H", 0.4623, 0.1672, 0.2406], ["H", 0.1756, 0.2755, 0.2599], ["H", 0.6686, 0.3071, 0.8925], ["H", 0.7964, 0.0018, 0.8661], ["H", 0.7328, 0.7489, 0.8551], ["H", 0.1798, 0.253, 0.9142]]}, "definitions": "The barrier for holes is the channel's valence edge less the insulator's, and that for electrons is the insulator's conduction edge less the channel's. By our own rule, the glass's valence edge passes over one filled level for every 20 anions, which in oxides usually puts it 0.2 to 0.7 eV under the highest, and with nitrogen can put it further. Its conduction edge passes over up to as many empty levels that are spread over fewer than ten atoms.", "run_times": ["r²SCAN and HSE06 on the channel in our DFT code, 2 runs (3 to 12 atoms): 8 to 30 s each on 16 vCPUs (AMD EPYC, Intel Xeon).", "melt, quench and vibrations of the glass with PET-MAD, 6 runs (100 atoms): 817 to 2,435 s each on 4 vCPUs (AMD EPYC, Intel Xeon).", "r²SCAN relaxation of the glass in our DFT code, 6 runs (100 atoms): 162 to 617 s each on 16 vCPUs (AMD EPYC, Intel Xeon).", "levels of the glass in our DFT code, once with HSE06 and twice with dielectric-dependent PBE0, 6 runs (100 atoms): 438 to 1,400 s each on 16 vCPUs (AMD EPYC, Intel Xeon).", "melt and quench of the film with PET-MAD, 16 runs (120 atoms): 1,309 to 3,450 s each on 4 vCPUs (AMD EPYC).", "relaxation of the sheet on the film with PET-MAD and D3, 16 runs (156 atoms): 370 to 601 s each on 4 vCPUs (AMD EPYC).", "r²SCAN+rVV10 relaxation of the stack in our DFT code, 16 runs (156 atoms): 68 to 135 s each on 16 vCPUs (AMD EPYC, Intel Xeon)."]}